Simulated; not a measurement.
{"formula": "CdTe", "space_group": "F-43m", "property": "the gap and the moments in a hybrid functional", "method": {"name": "a hybrid functional, starting from the crystal as relaxed in r²SCAN+rVV10", "program": "dft", "settings": {"hybrid": "PBE0"}, "run_in": "PBE0", "as_run": ["The DFT code calculated the crystal as relaxed in r²SCAN+rVV10, with no atom moved, in PBE0, which has 25% exact exchange at every range, with the rest of exchange and correlation from PBE."], "in_general": "Bands and any moments are made self-consistent in the hybrid from the ground state's magnetic order, with atoms held and without spin–orbit coupling. The less a crystal screens, the more exact exchange it needs. In our tests against 125 nonmagnetic solids' measured gaps, HSE06 was mostly nearer where PBE0 gave under 5 eV, which averaged 0.5 too wide. PBE0 was nearer above. Beyond 6.5 eV both fell short. The DFT code gives the levels and the moments, and our own scripts find the band edges among them.", "caveats": ["Spin–orbit coupling, which is left out, may narrow this gap. In our tests on 257 tellurides, pooled over methods from PBE and r²SCAN to hybrids and G₀W₀, it took 0.2 eV off the gap in the median, and up to 0.6."]}, "notes": ["The DFT code calculated the crystal as relaxed in r²SCAN+rVV10, with no atom moved, in PBE0, which has 25% exact exchange at every range, with the rest of exchange and correlation from PBE."], "values": {"band_gap_by_PBE0_in_eV": 2.17}, "structure": {"cell": {"a": 6.52}, "sites": [["Cd", "4a", 0, 0, 0], ["Te", "4c", 0.25, 0.25, 0.25]], "relaxed_in": "r²SCAN+rVV10", "starting_structure": "a measured one from the Crystallography Open Database"}, "notes_on_the_results": {"notes": ["Band gap (PBE0): 2.17 eV, direct, at Γ. Spin–orbit coupling, which is left out, may narrow this gap. In our tests on 257 tellurides, pooled over methods from PBE and r²SCAN to hybrids and G₀W₀, it took 0.2 eV off the gap in the median, and up to 0.6. r²SCAN+rVV10's own gap is 1.17 eV, and direct."]}, "run_times": {"this_calculation": ["PBE0 single point (2 atoms, 6×6×6 k-mesh): 10 s on 16 vCPUs (Intel Xeon)."]}}